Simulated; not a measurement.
{"formula": "Ba3ScRhO6", "space_group": "R-3c", "property": "band gap", "method": {"name": "HSE06, without phonons or spin–orbit coupling, but for the values that name the coupling", "program": "dft"}, "notes": ["If this gap lies between the filled and the empty d levels of Rh, excitations within that shell can absorb light far below it.", "HSE06's band edges were sought on its k-mesh, at points where the ground state's bands lie at or near their edges, and where its own levels pointed to a narrower gap. So a place that symmetry doesn't fix is usually taken from those bands, and is only rough.", "Coordinates of k are in the reciprocal axes of the conventional cell."], "values": {"band_gap_eV": 4.03, "gap_type": "indirect", "valence_top_at": "Γ", "conduction_bottom_at": "near k = (0.42, 0, 0.17)", "least_direct_gap_eV": 4.08, "least_direct_gap_at": "near k = (0.25, 0.08, 0.07)", "band_gap_with_spin_orbit_eV": 4.03}, "structure": {"cell": {"a": 10.203, "c": 11.256}, "sites": [["Ba", "18e", 0.3681, 0, 0.25], ["Sc", "6a", 0, 0, 0.25], ["Rh", "6b", 0, 0, 0], ["O", "36f", 0.0186, 0.1636, 0.3798]], "relaxed_in": "r²SCAN", "starting_structure": "a guess, made by putting other elements into another crystal's structure, and relaxing or resizing it with learned potentials"}, "ground_state": {"method": "r²SCAN", "program": "dft", "energy_above_hull_meV_per_atom": 0, "band_gap_eV": 2.65, "magnetic_order": "none"}, "notes_on_the_results": {"notes": ["Spin–orbit coupling doesn't change the gap in r²SCAN on this structure, and so is taken not to change HSE06's."], "on_the_method": {"known_error": "In our tests on 13 compounds of Ru, Rh or Os without moments, to which it gave under 2.3 eV, HSE06's gap was always wider than the measured one, by 0.35 eV on average."}}, "run_times": {"this_property": ["HSE06 single point with band energies (22 atoms, 32 k-points, bands at 3 k-points): 41 s on 16 vCPUs (AMD EPYC).", "r²SCAN+SOC single point with band energies (22 atoms, 32 k-points, with a search for the band edges over many further k-points): 21 s on 16 vCPUs (AMD EPYC).", "Together these used 17 vCPU-minutes.", "Of these, the runs added for a study of the band edges with spin–orbit coupling (methods run: r²SCAN+SOC) used 5.6 vCPU-minutes.", "A calculation may also rest on runs that weren't added for it."]}}